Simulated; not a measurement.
{"formula": "BaFeCr2O8", "space_group": "P-1", "property": "Bader charges", "method": {"name": "r²SCAN+U (U = 2.5 eV on Fe and 1 eV on Cr), with Bader's analysis of the density", "program": "our DFT code", "known_error": "In our tests on over 100 crystals, our DFT code's and VASP's mean charges of an element differed by 0.01 e in the median, and by about 0.3 e at most, in perchlorates, where our DFT code's match a calculation with all the electrons."}, "notes": ["Sites are numbered by element in the order of the structure's list, and are given only where an element's atoms differ by 0.05 e or more.", "A Bader charge is not an oxidation state: in a salt it's usually smaller, and in an alloy it also counts how the atoms share the space.", "Our own script averages the atoms' charges, and gives any maximum of the density on a bond between two like atoms of a non-metal or metalloid to those atoms.", "The remaining notes are on the crystal's structure and ground state.", "In our tests on oxides, the gap in r²SCAN with a U missed measured ones by 0.5 eV on average, and was about as often too wide as too narrow.", "r²SCAN+U can choose the wrong magnetic order, or give one to a crystal that really has none.", "With a U, an order of the d orbitals can distort a crystal far more than it really does."], "structure": {"cell": {"a": 5.348, "b": 5.36, "c": 7.268, "alpha": 89.33, "beta": 89.89, "gamma": 60.19}, "sites": [["Ba", "1a", 0, 0, 0], ["Fe", "1b", 0, 0, 0.5], ["Cr", "2i", 0.3316, 0.3373, 0.747], ["O", "2i", 0.1033, 0.2374, 0.6767], ["O", "2i", 0.2294, 0.6699, 0.6789], ["O", "2i", 0.3335, 0.3301, 0.9716], ["O", "2i", 0.3407, 0.8882, 0.3227]], "relaxed_in": "r²SCAN+U (U = 2.5 eV on Fe and 1 eV on Cr)", "starting_structure": "a calculated one from the Alexandria database"}, "values": {"mean_charges_e": {"Ba": 1.69, "Fe": 1.67, "Cr": 2.19, "O": -0.97}, "charges_of_unlike_sites_e": {"O1": -0.97, "O2": -1.0, "O3": -0.92, "O4": -0.97}, "mean_basin_volumes_Å3": {"Ba": 23.9, "Fe": 8.8, "Cr": 7.3, "O": 16.3}}, "ground_state": {"method": "r²SCAN+U", "program": "our DFT code", "energy_above_hull_meV_per_atom": 56, "magnetic_order": "antiferromagnetic", "kind_of_order_is_decided_in_this_method": false}, "notes_on_the_results": {"notes": ["The remaining notes are on the crystal's structure and ground state.", "The crystal's relaxation began in space group P-3m1 with 12 atoms in the primitive cell, and didn't keep that symmetry."]}, "run_times": {"this_property": ["Our DFT code, r²SCAN+U single point with Bader charges (24 atoms, 128 k-points, spin-polarised): 73 s on 16 vCPUs (AMD EPYC)."]}}